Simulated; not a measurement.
{"formula": "C5H18N2O21Se6V3", "space_group": "P1", "property": "relaxed structure and formation energy", "method": {"name": "r²SCAN+U+rVV10 (U = 1 eV on V)", "program": "dft", "known_error": "On molecular and organic crystals with hydrogen in our tests, none with a Hubbard U, it put 14 formation energies 0.1 eV per atom below their measured enthalpies, and made volumes 5% too small, on average. Its competing phases and elements may have used any of our builds. Put on one zero, their energies agreed within 0.13 meV per atom in nine of ten, but about one magnetic run in fifty ended in another state."}, "notes": ["The hull is built from a list of measured and predicted phases of these elements, in the same method. Most of those were relaxed by a learned potential and then loosely by DFT, which in a few left the potential's cell as it was.", "The energies of the metals with a U, and of O₂, F₂ and Cl₂, each have a shift that is fitted to measured formation enthalpies.", "The formation energy leaves out zero-point energy, which matters with so much hydrogen, and in our tests those of compounds rich in N–H bonds lay 0.06 to 0.19 eV per atom below their measured enthalpies.", "An organic compound can lie far above the hull and still keep, since its bonds change only over high barriers.", "The groups are judged by their atoms' distances, and leave out bonds to metals.", "A label such as N1 counts that element's sites, in the structure's order.", "Our list of phases has no other structure of this formula, so none was compared.", "In our tests on six oxides and oxyhalides of Ti or V with one d electron, the gap in r²SCAN with a U was 0.1 to 0.7 eV too narrow in three, but about 0.8 too wide in the three whose measured gaps are only 0.1 to 0.2 eV.", "r²SCAN+U+rVV10 can choose the wrong magnetic order, or give one to a crystal that really has none.", "A U can give moments to a compound with one d electron that really has none, as it does the metal SrVO₃, and VO₂, whose ions really pair."], "caution": "Some of these results are doubtful; see the notes after them.", "values": {"formation_energy_eV_per_atom": -0.931, "energy_above_hull_meV_per_atom": 268, "band_gap_eV": 2.3, "gap_is_direct": true, "least_direct_gap_eV": 2.3, "density_g_per_cm3": 3.05, "volume_Å3_per_atom": 10.58, "magnetic_order": "ferromagnetic", "kind_of_order_is_decided_in_this_method": false, "net_moment_μB_per_formula_unit": 3.0, "covalent_groups_of_non_metals_per_formula_unit": {"C5H14N2": 1, "HSeO3": 4, "SeO3": 2}, "dimensions_of_bonding": 3, "is_polar": true, "nearest_neighbours_Å": {"H–O": 0.99, "N–H": 1.03, "H–C": 1.09, "V–O": 1.59, "O–Se": 1.66}, "neighbours": {"N1 and N2": "2 H at 1.03 to 1.04 Å (108° apart) and 2 C at 1.49 to 1.51 Å (C–N–C 112 to 113°)", "H1": "1 N at 1.04 Å, facing 1 O at 1.74 Å (N–H···O 163°)", "H2": "1 N at 1.04 Å, facing 1 O at 1.86 Å (N–H···O 160°)", "H3, H5, H15 and H16": "1 O at 0.99 to 1.02 Å, facing 1 O at 1.53 to 1.74 Å (O–H···O 168 to 171°)", "H4, H7, H8, H9, H10, H11, H12, H13, H14 and H18": "1 C at 1.09 Å", "H6": "1 N at 1.03 Å, facing 1 O at 2.13 Å (N–H···O 146°)", "H17": "1 N at 1.03 Å, facing 1 O at 2.25 Å (N–H···O 141°)", "V1 and V3": "6 O (1 at 1.60 and 5 at 2.01 to 2.22 Å) [VO₆ octahedron, uneven bonds, angles 78 to 102°]", "V2": "5 O (1 at 1.59 and 4 at 1.95 to 2.00 Å) [VO₅ square pyramid]", "C1, C2 and C5": "2 H at 1.09 Å (109° apart), 1 N at 1.49 Å and 1 C at 1.51 to 1.52 Å (N–C–C 110 to 111°)", "C3": "3 H at 1.09 Å and 1 C at 1.51 Å", "C4": "1 H at 1.09 Å, 1 N at 1.51 Å and 2 C at 1.51 and 1.52 Å", "O1 and O21": "1 H at 1.53 to 1.55 Å (bonded to another atom), 1 Se at 1.72 to 1.73 Å and 1 V at 2.03 to 2.04 Å (Se–O–V 118 to 121°)", "O2, O3, O19 and O20": "1 H at 0.99 to 1.02 Å and 1 Se at 1.77 to 1.80 Å", "O4, O5, O8, O9, O11, O12, O14, O17 and O18": "1 Se at 1.66 to 1.71 Å and 1 V at 2.00 to 2.22 Å (Se–O–V 112 to 119°)", "O6, O10 and O16": "1 V at 1.59 to 1.60 Å", "O7, O13 and O15": "1 Se at 1.71 Å and 1 V at 1.95 to 1.97 Å (Se–O–V 117 to 128°)", "Se1, Se2, Se3, Se4, Se5 and Se6": "3 O at 1.66 to 1.80 Å [SeO₃ trigonal pyramid]"}, "lowest_mixture_of_other_formulas": [{"formula": "NH4HCO3", "space_group": "Pccn", "share_of_atoms": 0.364, "formation_energy_eV_per_atom": -0.981, "structure_is_from": "the Materials Project"}, {"formula": "V(OH)3", "space_group": "R-3", "share_of_atoms": 0.191, "formation_energy_eV_per_atom": -1.631, "structure_is_by_analogy": true}, {"formula": "CO2", "space_group": "Pa-3", "share_of_atoms": 0.164, "formation_energy_eV_per_atom": -1.419, "structure_is_from": "the Materials Project"}, {"formula": "Se", "share_of_atoms": 0.109}, {"formula": "V3O5(OH)", "space_group": "Cm", "share_of_atoms": 0.091, "formation_energy_eV_per_atom": -2.308, "structure_is_by_analogy": true}, {"formula": "H2O", "space_group": "R-3", "share_of_atoms": 0.082, "formation_energy_eV_per_atom": -1.085, "structure_is_from": "the Materials Project"}], "energy_above_that_mixture_meV_per_atom": 268}, "measured": ["Measured at 100 K: a = 8.002 Å, b = 8.899 Å, c = 9.129 Å, α = 93.87°, β = 108.72° and γ = 103.23° (Olshansky et al., Inorganic Chemistry, 2014; COD 4341436). The relaxed volume is 1.8% smaller. In the measured cell, the relaxed fractional coordinates put every atom but H within 0.08 Å of its measured place, and every H within 0.26 Å. A measured place of H is often rough, above all where it was found with X-rays, which hardly see H and put it too near the atom that it is bonded to.", "Measured: volume 10.78 Å³/atom (100 K, diffraction).", "Measured: volume 10.77 Å³/atom (100 K, diffraction)."], "structure": {"cell": {"a": 7.931, "b": 8.846, "c": 9.074, "alpha": 94.06, "beta": 108.4, "gamma": 103}, "sites": [["N", "1a", -0.0011, 0.0005, 0.0004], ["N", "1a", 0.0796, 0.7396, 0.1537], ["H", "1a", 0.0261, 0.6494, 0.0586], ["H", "1a", 0.0476, 0.0921, 0.0933], ["H", "1a", 0.1051, 0.0651, 0.6062], ["H", "1a", 0.1004, 0.8523, 0.8793], ["H", "1a", 0.1181, 0.1423, 0.3866], ["H", "1a", 0.1338, 0.6924, 0.2528], ["H", "1a", 0.2597, 0.0334, 0.9787], ["H", "1a", 0.2935, 0.9464, 0.238], ["H", "1a", 0.3306, 0.8022, 0.1135], ["H", "1a", 0.5812, 0.8599, 0.0377], ["H", "1a", 0.6556, 1.0169, 0.9422], ["H", "1a", 0.7469, 0.0339, 0.1505], ["H", "1a", 0.7922, 0.7909, 0.9183], ["H", "1a", 0.8191, 0.7094, 0.1773], ["H", "1a", 0.9206, 0.6752, 0.5614], ["H", "1a", 0.8938, 0.5923, 0.7787], ["H", "1a", 0.9449, 0.045, 0.8993], ["H", "1a", 0.9803, 0.8893, 0.2756], ["V", "1a", 0.2678, 0.6151, 0.5808], ["V", "1a", 0.5027, 0.4321, 0.081], ["V", "1a", 0.7549, 0.1266, 0.5817], ["C", "1a", 0.1533, 0.936, 0.9877], ["C", "1a", 0.2296, 0.8611, 0.1304], ["C", "1a", 0.6983, 0.9534, 0.0401], ["C", "1a", 0.8468, 0.8788, 0.024], ["C", "1a", 0.9265, 0.8052, 0.1675], ["O", "1a", 0.026, 0.1542, 0.7069], ["O", "1a", 0.1065, 0.1985, 0.2951], ["O", "1a", 0.1474, 0.0147, 0.5242], ["O", "1a", 0.2156, 0.388, 0.6109], ["O", "1a", 0.2513, 0.5103, 0.346], ["O", "1a", 0.2605, 0.6955, 0.742], ["O", "1a", 0.3059, 0.3131, 0.1459], ["O", "1a", 0.3213, 0.8127, 0.4848], ["O", "1a", 0.3618, 0.2924, 0.8757], ["O", "1a", 0.471, 0.6005, 0.0516], ["O", "1a", 0.4831, 0.1129, 0.5266], ["O", "1a", 0.5395, 0.6283, 0.6372], ["O", "1a", 0.6546, 0.4629, 0.3052], ["O", "1a", 0.7034, 0.9276, 0.6745], ["O", "1a", 0.7199, 0.4092, 0.0313], ["O", "1a", 0.7571, 0.0519, 0.4161], ["O", "1a", 0.7731, 0.2283, 0.818], ["O", "1a", 0.8107, 0.3545, 0.5549], ["O", "1a", 0.8756, 0.7224, 0.6428], ["O", "1a", 0.9085, 0.5388, 0.8724], ["O", "1a", 0.9973, 0.5864, 0.4552], ["Se", "1a", 0.1659, 0.3434, 0.775], ["Se", "1a", 0.3195, 0.3458, 0.3382], ["Se", "1a", 0.3665, 0.9815, 0.6095], ["Se", "1a", 0.6574, 0.7564, 0.5526], ["Se", "1a", 0.6994, 0.3878, 0.8366], ["Se", "1a", 0.8486, 0.4018, 0.3867]], "relaxed_in": "r²SCAN+U+rVV10 (U = 1 eV on V)", "before_relaxation": {"source": "a measured one from the Crystallography Open Database", "space_group": "P1", "cell": {"a": 8.002, "b": 8.899, "c": 9.129, "alpha": 93.87, "beta": 108.72, "gamma": 103.23}, "sites": [["N", "1a", 0, 0, 0], ["N", "1a", 0.0848, 0.7415, 0.1539], ["H", "1a", 0.0362, 0.6593, 0.0676], ["H", "1a", 0.0486, 0.0821, 0.0864], ["H", "1a", 0.0994, 0.0391, 0.602], ["H", "1a", 0.1059, 0.8606, 0.8946], ["H", "1a", 0.1231, 0.1418, 0.3765], ["H", "1a", 0.1367, 0.7018, 0.2471], ["H", "1a", 0.2448, 0.0198, 0.9769], ["H", "1a", 0.2866, 0.9408, 0.2182], ["H", "1a", 0.3201, 0.8152, 0.1127], ["H", "1a", 0.6105, 0.8761, 0.06], ["H", "1a", 0.6547, 0.9959, 0.953], ["H", "1a", 0.7581, 0.0333, 0.1323], ["H", "1a", 0.7955, 0.7991, 0.9359], ["H", "1a", 0.8411, 0.7238, 0.18], ["H", "1a", 0.9017, 0.6679, 0.5664], ["H", "1a", 0.9035, 0.5754, 0.7775], ["H", "1a", 0.9491, 0.0401, 0.9068], ["H", "1a", 0.9803, 0.8837, 0.2588], ["V", "1a", 0.2673, 0.6158, 0.5818], ["V", "1a", 0.503, 0.4285, 0.0808], ["V", "1a", 0.7528, 0.1274, 0.5821], ["C", "1a", 0.1513, 0.9371, 0.9856], ["C", "1a", 0.2308, 0.8624, 0.1285], ["C", "1a", 0.7048, 0.9528, 0.0444], ["C", "1a", 0.8495, 0.8785, 0.0249], ["C", "1a", 0.9334, 0.8059, 0.1687], ["O", "1a", 0.0247, 0.1551, 0.7034], ["O", "1a", 0.1095, 0.2031, 0.2943], ["O", "1a", 0.1486, 0.0178, 0.5234], ["O", "1a", 0.2157, 0.3902, 0.6126], ["O", "1a", 0.2485, 0.512, 0.3479], ["O", "1a", 0.2662, 0.6942, 0.7446], ["O", "1a", 0.3043, 0.3217, 0.1479], ["O", "1a", 0.3173, 0.8127, 0.4877], ["O", "1a", 0.3574, 0.2921, 0.8757], ["O", "1a", 0.4762, 0.5967, 0.0506], ["O", "1a", 0.4801, 0.1118, 0.5245], ["O", "1a", 0.5392, 0.631, 0.6404], ["O", "1a", 0.6572, 0.4638, 0.3048], ["O", "1a", 0.7046, 0.9275, 0.6749], ["O", "1a", 0.7176, 0.4067, 0.029], ["O", "1a", 0.7515, 0.0521, 0.4164], ["O", "1a", 0.7729, 0.2273, 0.818], ["O", "1a", 0.8074, 0.3538, 0.5535], ["O", "1a", 0.8725, 0.7225, 0.6438], ["O", "1a", 0.9047, 0.5364, 0.8721], ["O", "1a", 0.9962, 0.5866, 0.4616], ["Se", "1a", 0.1649, 0.342, 0.7733], ["Se", "1a", 0.317, 0.3512, 0.3369], ["Se", "1a", 0.3641, 0.9833, 0.6069], ["Se", "1a", 0.6577, 0.7572, 0.5565], ["Se", "1a", 0.6997, 0.3852, 0.8369], ["Se", "1a", 0.8488, 0.4044, 0.3895]]}}, "notes_on_the_results": {"notes": ["DFT reaches this structure both by itself and after a learned potential has taken the relaxation's first steps. No distortion of lower symmetry was looked for, except any that an order of spins or orbitals brings, so the crystal may be unstable against one.", "Another state ties with parallel spins, which are shown by convention.", "The lowest orders that were compared lie within 1 meV per magnetic atom of each other, so in this method the crystal would order only below about 10 K, if at all, unless other pairs of spins couple more strongly.", "Through their 6 O, V1 and V3 each share corners with 5 Se. Through its 5 O, V2 shares corners with 4 Se. Through their 3 O, Se1 and Se6 each share corners with 3 V. Through their 3 O, Se2 to Se5 each share corners with 2 V. That count leaves out N and C.", "The formation energy is relative to N₂ molecules, H₂ molecules, V's fitted energy, graphite, O₂'s fitted energy and trigonal Se.", "The relaxed crystal is itself among the listed phases, and the Materials Project or the COD lists a sample in its space group.", "The magnetic order is undecided, since the lowest states are too close to rank with confidence.", "Occupations of the d shells' natural orbitals, out of 1 for each spin, with U = 1 eV on V: V1, majority 0.99, 0.38, 0.30, 0.29, 0.23 and minority 0.33, 0.23, 0.22 × 2, 0.07; V2, majority 0.98, 0.38, 0.30 × 2, 0.23 and minority 0.32, 0.25, 0.24, 0.23, 0.07; V3, majority 0.99, 0.38, 0.30, 0.29, 0.23 and minority 0.33, 0.23, 0.22 × 2, 0.08.", "The electrons with a U may settle in several states, and this is the lowest that a search found in this cell.", "The band gap is direct, at the zone-boundary point k = (0.5, −0.5, 0). Both edges of the gap belong to the majority spin. The conduction bands are as low at the zone-boundary point k = (0, 0, 0.5), to within 0.01 eV. Here k is in the reciprocal axes of the conventional cell."]}, "run_times": {"relaxation_and_ground_state": ["The learned potential PET-OMat, first guess at the structure, which DFT may not use (55 atoms): 31 s on 4 vCPUs (AMD EPYC).", "r²SCAN+U+rVV10 single point, 45 runs: from 16 s (55 atoms, 18 k-points, light settings) to 55 s (110 atoms, 12 k-points, spin-polarised, light settings) on 16 vCPUs (AMD EPYC), summing to 24 min.", "r²SCAN+U+rVV10 search for the lowest filling of the orbitals, 3 runs (55 atoms, 8 k-points, spin-polarised, light settings): 30 to 79 s each on 16 vCPUs (AMD EPYC), summing to 3.1 min.", "r²SCAN+U+rVV10 relaxation, 5 runs (spin-polarised): from 66 s (55 atoms, 12 k-points, 9 steps) to 2.4 min (110 atoms, 40 k-points, 2 steps) on 16 vCPUs (AMD EPYC), summing to 11 min.", "r²SCAN+U+rVV10 single point with band energies, 2 runs (55 atoms, 80 k-points, spin-polarised): 2.9 min (bands at 46 k-points) and 3.3 min (bands at 77 k-points) on 16 vCPUs (AMD EPYC).", "Together these used 12 vCPU-hours."]}}